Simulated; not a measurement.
{"series": "exchange with a surface group, as the face changes (reaction: NH₃(g) + CH₃* → NH₂* + CH₄(g); crystal: InN; cover of the other sites: none; other atom's group: H; at a surface In atom)", "what_changes": "the face", "about": "These values are gathered from the members' own records, and the series may have further members that aren't given here. A pair of members is compared in the methods that have both. The methods disagree on it if two put it in opposite orders, each by more than any stated margin, and it's otherwise too close to tell if one is within that margin. Signs are counted likewise. A percentage is null where the mean size is within the margin. Agreement between methods doesn't show that they're right.", "quantities": [{"quantity": "the barrier from the lowest earlier minimum on the surface to the saddle, in eV", "methods_and_checks": ["Plane-wave PAW DFT on slabs in the DFT code, with no zero-point terms. A learned potential proposed the structures, r²SCAN+rVV10 converged them, and any other method is a single point on those. This sort of step hasn't been checked against measurements. Where 17 of our saddles' energies from the gas were set against experiments, mostly for small molecules on silicon and metals, r²SCAN+rVV10 was off by 0.38 eV on average (70% of their mean size), and too low in 16. On the same structures the error was 0.30 eV (55%) in rev-vdW-DF2, 0.28 eV (51%) in RPBE. RPBE has no dispersion term, so can put a state that dispersion binds, as it does a large adsorbed molecule, far too high. The methods' agreement is therefore also counted without it."], "members": [{"member": "(10-10)", "note": "Its own record lists a doubt. It counts from the gas bound at another site.", "r²SCAN+rVV10": 1.5, "HSE06-D3(BJ)": 1.62, "rev-vdW-DF2": 1.48, "RPBE": 1.51}, {"member": "(11-20)", "note": "Its own record lists a doubt. In its lowest product the fragment is on a neighbouring In atom, and the group's own site is bare, so the reaction energy includes any difference between those sites.", "r²SCAN+rVV10": 1.7, "HSE06-D3(BJ)": 1.81, "rev-vdW-DF2": 1.65, "RPBE": 1.7, "ωB97M-V": 1.93}], "agreement": {"margin": 0.03, "all methods but RPBE": {"on_each_member's_sign": {"agree": 2, "disagree": 0}, "on_each_pair's_order": {"agree": 1, "disagree": 0}}, "all methods": {"on_each_member's_sign": {"agree": 2, "disagree": 0}, "on_each_pair's_order": {"agree": 1, "disagree": 0}}, "HSE06-D3(BJ) against r²SCAN+rVV10": {"on_each_member's_sign": {"agree": 2, "disagree": 0}, "on_each_pair's_order": {"agree": 1, "disagree": 0}, "mean_difference": 0.115, "mean_absolute_difference_as_percent_of_the_mean_size": 7.2, "mean_absolute_difference_in_changes_between_members_as_percent_of_their_mean_size": 5.0}, "rev-vdW-DF2 against r²SCAN+rVV10": {"on_each_member's_sign": {"agree": 2, "disagree": 0}, "on_each_pair's_order": {"agree": 1, "disagree": 0}, "mean_difference": -0.035, "mean_absolute_difference_as_percent_of_the_mean_size": 2.2, "mean_absolute_difference_in_changes_between_members_as_percent_of_their_mean_size": 15.0}, "RPBE against r²SCAN+rVV10": {"on_each_member's_sign": {"agree": 2, "disagree": 0}, "on_each_pair's_order": {"agree": 1, "disagree": 0}, "mean_difference": 0.005, "mean_absolute_difference_as_percent_of_the_mean_size": 0.3, "mean_absolute_difference_in_changes_between_members_as_percent_of_their_mean_size": 5.0}}}, {"quantity": "the largest rise on the whole way from the reactants to the products, any desorption included, in eV", "methods_and_checks": ["Plane-wave PAW DFT on slabs in the DFT code, with no zero-point terms. A learned potential proposed the structures, r²SCAN+rVV10 converged them, and any other method is a single point on those. This sort of step hasn't been checked against measurements. Where 17 of our saddles' energies from the gas were set against experiments, mostly for small molecules on silicon and metals, r²SCAN+rVV10 was off by 0.38 eV on average (70% of their mean size), and too low in 16. On the same structures the error was 0.30 eV (55%) in rev-vdW-DF2, 0.28 eV (51%) in RPBE. RPBE has no dispersion term, so can put a state that dispersion binds, as it does a large adsorbed molecule, far too high. The methods' agreement is therefore also counted without it."], "members": [{"member": "(10-10)", "note": "Its own record lists a doubt. It counts from the gas bound at another site.", "r²SCAN+rVV10": 1.5, "HSE06-D3(BJ)": 1.62, "rev-vdW-DF2": 1.48, "RPBE": 1.51}, {"member": "(11-20)", "note": "Its own record lists a doubt. In its lowest product the fragment is on a neighbouring In atom, and the group's own site is bare, so the reaction energy includes any difference between those sites.", "r²SCAN+rVV10": 1.7, "HSE06-D3(BJ)": 1.81, "rev-vdW-DF2": 1.65, "RPBE": 1.7, "ωB97M-V": 1.93}], "agreement": {"margin": 0.03, "all methods but RPBE": {"on_each_member's_sign": {"agree": 2, "disagree": 0}, "on_each_pair's_order": {"agree": 1, "disagree": 0}}, "all methods": {"on_each_member's_sign": {"agree": 2, "disagree": 0}, "on_each_pair's_order": {"agree": 1, "disagree": 0}}, "HSE06-D3(BJ) against r²SCAN+rVV10": {"on_each_member's_sign": {"agree": 2, "disagree": 0}, "on_each_pair's_order": {"agree": 1, "disagree": 0}, "mean_difference": 0.115, "mean_absolute_difference_as_percent_of_the_mean_size": 7.2, "mean_absolute_difference_in_changes_between_members_as_percent_of_their_mean_size": 5.0}, "rev-vdW-DF2 against r²SCAN+rVV10": {"on_each_member's_sign": {"agree": 2, "disagree": 0}, "on_each_pair's_order": {"agree": 1, "disagree": 0}, "mean_difference": -0.035, "mean_absolute_difference_as_percent_of_the_mean_size": 2.2, "mean_absolute_difference_in_changes_between_members_as_percent_of_their_mean_size": 15.0}, "RPBE against r²SCAN+rVV10": {"on_each_member's_sign": {"agree": 2, "disagree": 0}, "on_each_pair's_order": {"agree": 1, "disagree": 0}, "mean_difference": 0.005, "mean_absolute_difference_as_percent_of_the_mean_size": 0.3, "mean_absolute_difference_in_changes_between_members_as_percent_of_their_mean_size": 5.0}}}, {"quantity": "the saddle's energy from the gas, in eV", "methods_and_checks": ["Plane-wave PAW DFT on slabs in the DFT code, with no zero-point terms. A learned potential proposed the structures, r²SCAN+rVV10 converged them, and any other method is a single point on those. This sort of step hasn't been checked against measurements. Where 17 of our saddles' energies from the gas were set against experiments, mostly for small molecules on silicon and metals, r²SCAN+rVV10 was off by 0.38 eV on average (70% of their mean size), and too low in 16. On the same structures the error was 0.30 eV (55%) in rev-vdW-DF2, 0.28 eV (51%) in RPBE. RPBE has no dispersion term, so can put a state that dispersion binds, as it does a large adsorbed molecule, far too high. The methods' agreement is therefore also counted without it."], "members": [{"member": "(10-10)", "note": "Its own record lists a doubt.", "r²SCAN+rVV10": -0.03, "HSE06-D3(BJ)": 0.1, "rev-vdW-DF2": 0.11, "RPBE": 0.62}, {"member": "(11-20)", "note": "Its own record lists a doubt. In its lowest product the fragment is on a neighbouring In atom, and the group's own site is bare, so the reaction energy includes any difference between those sites.", "r²SCAN+rVV10": 0.11, "HSE06-D3(BJ)": 0.25, "rev-vdW-DF2": 0.25, "RPBE": 0.84, "ωB97M-V": 0.32}], "agreement": {"margin": 0.03, "all methods but RPBE": {"on_each_member's_sign": {"agree": 1, "disagree": 0, "too_close_to_tell": 1}, "on_each_pair's_order": {"agree": 1, "disagree": 0}}, "all methods": {"on_each_member's_sign": {"agree": 1, "disagree": 0, "too_close_to_tell": 1}, "on_each_pair's_order": {"agree": 1, "disagree": 0}}, "HSE06-D3(BJ) against r²SCAN+rVV10": {"on_each_member's_sign": {"agree": 1, "disagree": 0, "too_close_to_tell": 1}, "on_each_pair's_order": {"agree": 1, "disagree": 0}, "mean_difference": 0.135, "mean_absolute_difference_as_percent_of_the_mean_size": 192.9, "mean_absolute_difference_in_changes_between_members_as_percent_of_their_mean_size": 7.1}, "rev-vdW-DF2 against r²SCAN+rVV10": {"on_each_member's_sign": {"agree": 1, "disagree": 0, "too_close_to_tell": 1}, "on_each_pair's_order": {"agree": 1, "disagree": 0}, "mean_difference": 0.14, "mean_absolute_difference_as_percent_of_the_mean_size": 200.0, "mean_absolute_difference_in_changes_between_members_as_percent_of_their_mean_size": 0.0}, "RPBE against r²SCAN+rVV10": {"on_each_member's_sign": {"agree": 1, "disagree": 0, "too_close_to_tell": 1}, "on_each_pair's_order": {"agree": 1, "disagree": 0}, "mean_difference": 0.69, "mean_absolute_difference_as_percent_of_the_mean_size": 985.7, "mean_absolute_difference_in_changes_between_members_as_percent_of_their_mean_size": 57.1}}}, {"quantity": "the adsorption energy, in eV", "methods_and_checks": ["Plane-wave PAW DFT on slabs in the DFT code, with no zero-point terms. A learned potential proposed the structures, r²SCAN+rVV10 converged them, and any other method is a single point on those. This sort of step hasn't been checked against measurements. Where 17 of our saddles' energies from the gas were set against experiments, mostly for small molecules on silicon and metals, r²SCAN+rVV10 was off by 0.38 eV on average (70% of their mean size), and too low in 16. On the same structures the error was 0.30 eV (55%) in rev-vdW-DF2, 0.28 eV (51%) in RPBE. RPBE has no dispersion term, so can put a state that dispersion binds, as it does a large adsorbed molecule, far too high. The methods' agreement is therefore also counted without it."], "members": [{"member": "(10-10)", "note": "Its own record lists a doubt.", "r²SCAN+rVV10": -1.52, "HSE06-D3(BJ)": -1.52, "rev-vdW-DF2": -1.36, "RPBE": -0.89}, {"member": "(11-20)", "note": "Its own record lists a doubt. In its lowest product the fragment is on a neighbouring In atom, and the group's own site is bare, so the reaction energy includes any difference between those sites.", "r²SCAN+rVV10": -1.59, "HSE06-D3(BJ)": -1.56, "rev-vdW-DF2": -1.4, "RPBE": -0.86, "ωB97M-V": -1.61}], "agreement": {"margin": 0.03, "all methods but RPBE": {"on_each_member's_sign": {"agree": 2, "disagree": 0}, "on_each_pair's_order": {"agree": 1, "disagree": 0}}, "all methods": {"on_each_member's_sign": {"agree": 2, "disagree": 0}, "on_each_pair's_order": {"agree": 0, "disagree": 0, "too_close_to_tell": 1}}, "HSE06-D3(BJ) against r²SCAN+rVV10": {"on_each_member's_sign": {"agree": 2, "disagree": 0}, "on_each_pair's_order": {"agree": 1, "disagree": 0}, "mean_difference": 0.015, "mean_absolute_difference_as_percent_of_the_mean_size": 1.0, "mean_absolute_difference_in_changes_between_members_as_percent_of_their_mean_size": 42.9}, "rev-vdW-DF2 against r²SCAN+rVV10": {"on_each_member's_sign": {"agree": 2, "disagree": 0}, "on_each_pair's_order": {"agree": 1, "disagree": 0}, "mean_difference": 0.175, "mean_absolute_difference_as_percent_of_the_mean_size": 11.3, "mean_absolute_difference_in_changes_between_members_as_percent_of_their_mean_size": 42.9}, "RPBE against r²SCAN+rVV10": {"on_each_member's_sign": {"agree": 2, "disagree": 0}, "on_each_pair's_order": {"agree": 0, "disagree": 0, "too_close_to_tell": 1}, "mean_difference": 0.68, "mean_absolute_difference_as_percent_of_the_mean_size": 43.7, "mean_absolute_difference_in_changes_between_members_as_percent_of_their_mean_size": 142.9}}}, {"quantity": "the reaction energy, in eV", "methods_and_checks": ["Plane-wave PAW DFT on slabs in the DFT code, with no zero-point terms. A learned potential proposed the structures, r²SCAN+rVV10 converged them, and any other method is a single point on those. This sort of step hasn't been checked against measurements. Where 17 of our saddles' energies from the gas were set against experiments, mostly for small molecules on silicon and metals, r²SCAN+rVV10 was off by 0.38 eV on average (70% of their mean size), and too low in 16. On the same structures the error was 0.30 eV (55%) in rev-vdW-DF2, 0.28 eV (51%) in RPBE. RPBE has no dispersion term, so can put a state that dispersion binds, as it does a large adsorbed molecule, far too high. The methods' agreement is therefore also counted without it."], "members": [{"member": "(10-10)", "note": "Its own record lists a doubt.", "r²SCAN+rVV10": -0.7, "HSE06-D3(BJ)": -0.53, "rev-vdW-DF2": -0.66, "RPBE": -0.57}, {"member": "(11-20)", "note": "Its own record lists a doubt. In its lowest product the fragment is on a neighbouring In atom, and the group's own site is bare, so the reaction energy includes any difference between those sites.", "r²SCAN+rVV10": -0.44, "HSE06-D3(BJ)": -0.33, "rev-vdW-DF2": -0.42, "RPBE": -0.34, "ωB97M-V": -0.35}], "agreement": {"margin": 0.03, "all methods but RPBE": {"on_each_member's_sign": {"agree": 2, "disagree": 0}, "on_each_pair's_order": {"agree": 1, "disagree": 0}}, "all methods": {"on_each_member's_sign": {"agree": 2, "disagree": 0}, "on_each_pair's_order": {"agree": 1, "disagree": 0}}, "HSE06-D3(BJ) against r²SCAN+rVV10": {"on_each_member's_sign": {"agree": 2, "disagree": 0}, "on_each_pair's_order": {"agree": 1, "disagree": 0}, "mean_difference": 0.14, "mean_absolute_difference_as_percent_of_the_mean_size": 24.6, "mean_absolute_difference_in_changes_between_members_as_percent_of_their_mean_size": 23.1}, "rev-vdW-DF2 against r²SCAN+rVV10": {"on_each_member's_sign": {"agree": 2, "disagree": 0}, "on_each_pair's_order": {"agree": 1, "disagree": 0}, "mean_difference": 0.03, "mean_absolute_difference_as_percent_of_the_mean_size": 5.3, "mean_absolute_difference_in_changes_between_members_as_percent_of_their_mean_size": 7.7}, "RPBE against r²SCAN+rVV10": {"on_each_member's_sign": {"agree": 2, "disagree": 0}, "on_each_pair's_order": {"agree": 1, "disagree": 0}, "mean_difference": 0.115, "mean_absolute_difference_as_percent_of_the_mean_size": 20.2, "mean_absolute_difference_in_changes_between_members_as_percent_of_their_mean_size": 11.5}}}]}